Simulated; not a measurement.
{"formula": "TlBa7(BO3)6", "space_group": "R-3", "property": "electric field gradients and quadrupole couplings", "method": {"name": "r²SCAN", "program": "dft", "known_error": "In our tests on 74 crystals, none a known magnet or with a U, 83 quadrupole couplings lay typically 10% from the measured ones, but small ones can be far off, and in four salts with nearly degenerate d orbitals Fe's Mössbauer splittings were mostly 1.6 to 3 times too large."}, "notes": ["The gradients are for atoms at rest. Vzz is the tensor's principal value of largest size. A coupling is the size of eQVzz/h, for the isotope's tabulated quadrupole moment Q (Stone, IAEA, INDC(NDS)-0833, 2021). A site's number counts its element's sites in the structure's order.", "Spin–orbit coupling is left out, which can move the gradients at and beside Tl. In our tests it moved some heavy elements' by next to nothing, and Bi's in Bi₂Se₃ by over half.", "We haven't compared a gradient at Tl with measurement, so the known error doesn't cover it.", "The gradients are those of the magnetic state, whose order, uneven filling of the orbitals or slight distortion can give a site a gradient or an asymmetry that the structure's symmetry forbids. Where it makes a site's atoms differ, the largest is given. An NQR line leaves out the hyperfine field of that order, which would split it.", "The remaining notes are on the crystal's structure and ground state.", "Without a U, r²SCAN can turn an insulating oxide or halide with moments into a metal.", "r²SCAN can give a metal moments that are too large, or that the real one lacks, and can choose the wrong order."], "caution": "Some of these results are doubtful; see the notes after them.", "structure": {"cell": {"a": 13.148, "c": 9.734}, "sites": [["Tl", "3a", 0, 0, 0], ["Ba", "3b", 0, 0, 0.5], ["Ba", "18f", 0.0405, 0.4664, 0.8038], ["B", "18f", 0.0576, 0.1976, 0.7487], ["O", "18f", 0.0033, 0.2535, 0.6924], ["O", "18f", 0.0393, 0.1682, 0.8882], ["O", "18f", 0.0429, 0.8682, 0.6732]], "relaxed_in": "r²SCAN", "starting_structure": "a guess, made by putting other elements into another crystal's structure, and relaxing or resizing it with learned potentials"}, "values": {"sites": {"Tl": {"Vzz_1e21_V_per_m2": 10.9, "asymmetry": 0.0}, "Ba1": {"Vzz_1e21_V_per_m2": -9.22, "asymmetry": 0.0, "isotope": "137Ba", "quadrupole_coupling_size_MHz": 52.6, "highest_NQR_line_MHz": 26.3}, "Ba2": {"Vzz_1e21_V_per_m2": 10.5, "asymmetry": 0.85, "isotope": "137Ba", "quadrupole_coupling_size_MHz": 59.7, "highest_NQR_line_MHz": 33.3}, "B": {"Vzz_1e21_V_per_m2": 2.6, "asymmetry": 0.21, "Vzz_axis": "at 90° to its shortest bond (to O)", "isotope": "11B", "quadrupole_coupling_size_MHz": 2.56, "highest_NQR_line_MHz": 1.29}, "O1": {"Vzz_1e21_V_per_m2": -3.61, "asymmetry": 0.84, "isotope": "17O", "quadrupole_coupling_size_MHz": 2.23, "highest_NQR_line_MHz": 0.607}, "O2": {"Vzz_1e21_V_per_m2": 6.6, "asymmetry": 0.78, "isotope": "17O", "quadrupole_coupling_size_MHz": 4.09, "highest_NQR_line_MHz": 1.12}, "O3": {"Vzz_1e21_V_per_m2": -4.28, "asymmetry": 0.95, "isotope": "17O", "quadrupole_coupling_size_MHz": 2.65, "highest_NQR_line_MHz": 0.706}}}, "ground_state": {"method": "r²SCAN", "program": "dft", "energy_above_hull_meV_per_atom": 7, "magnetic_order": "ferromagnetic", "kind_of_order_is_decided_in_this_method": false}, "notes_on_the_results": {"notes": ["By Löwdin's projections, B's p orbital along the axis of Vzz holds 0.56 electrons, and the two across it 0.65 each on average. These counts move charge from anions to cations, so they compare only between sites with like neighbours, and to about 0.03 electron. In our tests an imbalance of under 0.2 electron followed the gradient poorly.", "At Tl, Ba1, Ba2, O1, O2 and O3, a coarser mesh of k-points may change the gradient by up to a quarter, or by 0.04 × 10²¹ V/m² where it is small.", "Where the asymmetry is near 1, Vzz's sign and axis say little.", "The remaining notes are on the crystal's structure and ground state.", "The magnetic order is undecided, since the lowest states are too close to rank with confidence.", "The ground state's Fermi level lies less than 0.1 eV below a gap of about 2.8 eV, with 1 hole between them for every 32 atoms. A functional without exact exchange, or a high symmetry, can spread out a carrier that the real crystal traps."]}, "run_times": {"this_property": ["r²SCAN single point with electric field gradients, 2 runs (32 atoms, spin-polarised): 77 s (5×5×5 k-mesh) and 97 s (208 k-points) on 16 vCPUs (Intel Xeon).", "r²SCAN single point (32 atoms, 6×6×6 k-mesh, spin-polarised): 2.7 min on 16 vCPUs (Intel Xeon).", "Together these used 90 vCPU-minutes."]}}